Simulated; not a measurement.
{"formula": "RbTiSbO4", "space_group": "P2_1/m", "property": "Bader charges", "method": {"name": "r²SCAN, with Bader's analysis of the density", "program": "our DFT code", "known_error": "In our tests on over 100 crystals, our DFT code's and VASP's mean charges of an element differed by 0.01 e in the median, and by about 0.3 e at most, in perchlorates, where our DFT code's match a calculation with all the electrons."}, "notes": ["Sites are numbered by element in the order of the structure's list, and are given only where an element's atoms differ by 0.05 e or more.", "A Bader charge is not an oxidation state: in a salt it's usually smaller, and in an alloy it also counts how the atoms share the space.", "Our own script averages the atoms' charges, and gives any maximum of the density on a bond between two like atoms of a non-metal or metalloid to those atoms.", "The values leave out spin–orbit coupling.", "The remaining notes are on the crystal's structure and ground state.", "In a wide-gap oxide of Ti, V, Nb, Ta, Mo or W, the gap in r²SCAN is typically 0 to 15% below the measured edge of absorption, by our tests."], "values": {"mean_charges_e": {"Rb": 0.86, "Ti": 2.23, "Sb": 1.97, "O": -1.27}, "charges_of_unlike_sites_e": {"O1": -1.27, "O2": -1.23, "O3": -1.28}, "mean_basin_volumes_Å3": {"Rb": 25.8, "Ti": 8.6, "Sb": 24.0, "O": 17.9}}, "structure": {"cell": {"a": 6.728, "b": 5.995, "c": 7.174, "beta": 113.2}, "sites": [["Rb", "2e", 0.18, 0.25, 0.4716], ["Ti", "2e", 0.5849, 0.25, 0.2733], ["Sb", "2e", 0.7862, 0.25, 0.857], ["O", "2e", 0.7527, 0.25, 0.1299], ["O", "2e", 0.774, 0.25, 0.5287], ["O", "4f", 0.4215, 0.5046, 0.2397]], "relaxed_in": "r²SCAN", "starting_structure": "a calculated one from the Alexandria database"}, "ground_state": {"method": "r²SCAN", "program": "our DFT code", "energy_above_hull_meV_per_atom": 50, "magnetic_order": "none"}, "notes_on_the_results": {"notes": ["The basins leave out 2% of the cell, where the density is under 0.001 electrons per bohr³."]}, "run_times": {"this_property": ["Our DFT code, r²SCAN single point with Bader charges (14 atoms, 150 k-points): 28 s on 4 vCPUs (Intel Xeon)."]}}